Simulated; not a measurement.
{"series": "Core levels after a step on several surfaces: Cu(hfac)₂ binds at X–H and loses hfac as Hhfac", "what_changes": "the surface", "about": "These values are gathered from the members' own records, and the series may have further members that aren't given here. A pair of members is compared in the methods that have both. The methods disagree on it if two put it in opposite orders, each by more than any stated margin, and it's otherwise too close to tell if one is within that margin. Signs are counted likewise. A percentage is null where the mean size is within the margin. Agreement between methods doesn't show that they're right.", "quantities": [{"quantity": "Cu 2p3/2 binding energy from the clean face's vacuum level, in eV", "methods_and_checks": ["Plane-wave PAW DFT in VASP 6.6.1, as the difference of total energies with and without a core hole, corrected on a surface for the hole's periodic images. Each functional takes the same structure, which r²SCAN+rVV10 in our DFT code relaxed, mostly from a learned potential's proposal. Each element's binding energies are tied to one measured line, so the functionals' agreement on their size shows little, and it's their changes between members that test them. The runs have a frozen core, and on our test molecules r²SCAN's 2p shifts of Al, Si, P and S were on average 6 to 7% larger than all-electron PySCF's, by up to 0.6 eV, and some metals' were off by as large a share or more. A small shift whose initial- and final-state parts nearly cancel can be off by a larger one. A member with unlike atoms of an element gives the sort that its note names. Unless the quantity names an element, that atom can be of another element from one member to the next, as the one that binds comes first. Outside metals each face has its own zero, its vacuum level, so a change of binding energy between faces includes that of their potentials, and spectra wouldn't show it as it stands. Members can differ in their site and coverage, and their own records have the known errors."], "members": [{"member": "Si(100)-(2×1), with one H on each dimer atom", "note": "2p3/2 of Cu in C5HCuF6O2, bonded to 2 O, and to 3 Si of the surface; its sort is unchecked against measurements", "r²SCAN": 937.58, "HSE06": 937.52, "PBEsol": 937.56}, {"member": "α-cristobalite SiO₂(101) with 4.9 single silanols per nm²", "note": "2p3/2 of Cu in C5HCuF6O2, bonded to 2 O, and to O of the surface; its own record has a doubt; its sort is unchecked against measurements. Its energy was slow to settle, probably as electrons drifted into a level that the hole pulls down, so every functional's value may include some or all of that transfer.", "HSE06": 940.43, "PBEsol": 939.39}]}, {"quantity": "O 1s binding energy from the clean face's vacuum level, in eV", "methods_and_checks": ["Plane-wave PAW DFT in VASP 6.6.1, as the difference of total energies with and without a core hole, corrected on a surface for the hole's periodic images. Each functional takes the same structure, which r²SCAN+rVV10 in our DFT code relaxed, mostly from a learned potential's proposal. Each element's binding energies are tied to one measured line, so the functionals' agreement on their size shows little, and it's their changes between members that test them. The runs have a frozen core, and on our test molecules r²SCAN's 2p shifts of Al, Si, P and S were on average 6 to 7% larger than all-electron PySCF's, by up to 0.6 eV, and some metals' were off by as large a share or more. A small shift whose initial- and final-state parts nearly cancel can be off by a larger one. A member with unlike atoms of an element gives the sort that its note names. Unless the quantity names an element, that atom can be of another element from one member to the next, as the one that binds comes first. Outside metals each face has its own zero, its vacuum level, so a change of binding energy between faces includes that of their potentials, and spectra wouldn't show it as it stands. Members can differ in their site and coverage, and their own records have the known errors."], "members": [{"member": "Si(100)-(2×1), with one H on each dimer atom", "note": "1s of O in C5HCuF6O2, bonded to C and Cu; its own record has a doubt; its sort is unchecked against measurements. Its energy was slow to settle, probably as electrons drifted into a level that the hole pulls down, so every functional's value may include some or all of that transfer.", "r²SCAN": 536.33, "HSE06": 536.17, "PBEsol": 536.37}, {"member": "α-cristobalite SiO₂(101) with 4.9 single silanols per nm²", "note": "1s of O in C5HCuF6O2, bonded to C and Cu; its sort is unchecked against measurements", "r²SCAN": 538.75, "HSE06": 538.82, "PBEsol": 538.67}], "agreement": {"margin": 0.1, "all methods": {"on_each_member's_sign": {"agree": 2, "disagree": 0}, "on_each_pair's_order": {"agree": 1, "disagree": 0}}, "HSE06 against r²SCAN": {"on_each_member's_sign": {"agree": 2, "disagree": 0}, "on_each_pair's_order": {"agree": 1, "disagree": 0}, "mean_difference": -0.045, "mean_absolute_difference_as_percent_of_the_mean_size": 0.0, "mean_absolute_difference_in_changes_between_members_as_percent_of_their_mean_size": 9.5}, "PBEsol against r²SCAN": {"on_each_member's_sign": {"agree": 2, "disagree": 0}, "on_each_pair's_order": {"agree": 1, "disagree": 0}, "mean_difference": -0.02, "mean_absolute_difference_as_percent_of_the_mean_size": 0.0, "mean_absolute_difference_in_changes_between_members_as_percent_of_their_mean_size": 5.0}}}, {"quantity": "F 1s binding energy from the clean face's vacuum level, in eV", "methods_and_checks": ["Plane-wave PAW DFT in VASP 6.6.1, as the difference of total energies with and without a core hole, corrected on a surface for the hole's periodic images. Each functional takes the same structure, which r²SCAN+rVV10 in our DFT code relaxed, mostly from a learned potential's proposal. Each element's binding energies are tied to one measured line, so the functionals' agreement on their size shows little, and it's their changes between members that test them. The runs have a frozen core, and on our test molecules r²SCAN's 2p shifts of Al, Si, P and S were on average 6 to 7% larger than all-electron PySCF's, by up to 0.6 eV, and some metals' were off by as large a share or more. A small shift whose initial- and final-state parts nearly cancel can be off by a larger one. A member with unlike atoms of an element gives the sort that its note names. Unless the quantity names an element, that atom can be of another element from one member to the next, as the one that binds comes first. Outside metals each face has its own zero, its vacuum level, so a change of binding energy between faces includes that of their potentials, and spectra wouldn't show it as it stands. Members can differ in their site and coverage, and their own records have the known errors."], "members": [{"member": "Si(100)-(2×1), with one H on each dimer atom", "note": "1s of F in C5HCuF6O2, bonded to C; its sort is unchecked against measurements", "r²SCAN": 692.71, "HSE06": 692.73, "PBEsol": 692.66}, {"member": "α-cristobalite SiO₂(101) with 4.9 single silanols per nm²", "note": "1s of F in C5HCuF6O2, bonded to C; its sort is unchecked against measurements", "r²SCAN": 694.22, "HSE06": 694.33, "PBEsol": 694.1}], "agreement": {"margin": 0.1, "all methods": {"on_each_member's_sign": {"agree": 2, "disagree": 0}, "on_each_pair's_order": {"agree": 1, "disagree": 0}}, "HSE06 against r²SCAN": {"on_each_member's_sign": {"agree": 2, "disagree": 0}, "on_each_pair's_order": {"agree": 1, "disagree": 0}, "mean_difference": 0.065, "mean_absolute_difference_as_percent_of_the_mean_size": 0.0, "mean_absolute_difference_in_changes_between_members_as_percent_of_their_mean_size": 6.0}, "PBEsol against r²SCAN": {"on_each_member's_sign": {"agree": 2, "disagree": 0}, "on_each_pair's_order": {"agree": 1, "disagree": 0}, "mean_difference": -0.085, "mean_absolute_difference_as_percent_of_the_mean_size": 0.0, "mean_absolute_difference_in_changes_between_members_as_percent_of_their_mean_size": 4.6}}}, {"quantity": "C 1s binding energy from the clean face's vacuum level, in eV", "methods_and_checks": ["Plane-wave PAW DFT in VASP 6.6.1, as the difference of total energies with and without a core hole, corrected on a surface for the hole's periodic images. Each functional takes the same structure, which r²SCAN+rVV10 in our DFT code relaxed, mostly from a learned potential's proposal. Each element's binding energies are tied to one measured line, so the functionals' agreement on their size shows little, and it's their changes between members that test them. The runs have a frozen core, and on our test molecules r²SCAN's 2p shifts of Al, Si, P and S were on average 6 to 7% larger than all-electron PySCF's, by up to 0.6 eV, and some metals' were off by as large a share or more. A small shift whose initial- and final-state parts nearly cancel can be off by a larger one. A member with unlike atoms of an element gives the sort that its note names. Unless the quantity names an element, that atom can be of another element from one member to the next, as the one that binds comes first. Outside metals each face has its own zero, its vacuum level, so a change of binding energy between faces includes that of their potentials, and spectra wouldn't show it as it stands. Members can differ in their site and coverage, and their own records have the known errors."], "members": [{"member": "Si(100)-(2×1), with one H on each dimer atom", "note": "1s of C in C5HCuF6O2, bonded to O and 2 C; its own record has a doubt; its sort is unchecked against measurements. Its energy was slow to settle, probably as electrons drifted into a level that the hole pulls down, so every functional's value may include some or all of that transfer. Its values, but for PBEsol's, are from a second start, which stops sooner, with less transfer of electrons, and where a transfer is real the first may be the better.", "HSE06": 291.96, "PBEsol": 291.67}, {"member": "α-cristobalite SiO₂(101) with 4.9 single silanols per nm²", "note": "1s of C in C5HCuF6O2, bonded to 3 F and C; its sort is unchecked against measurements", "r²SCAN": 298.52, "HSE06": 298.87, "PBEsol": 298.23}]}, {"quantity": "shift from the substrate's own line, of a surface atom that the species has changed, in eV", "methods_and_checks": ["Plane-wave PAW DFT in VASP 6.6.1, as the difference of total energies with and without a core hole, corrected on a surface for the hole's periodic images. Each functional takes the same structure, which r²SCAN+rVV10 in our DFT code relaxed, mostly from a learned potential's proposal. Each element's binding energies are tied to one measured line, so the functionals' agreement on their size shows little, and it's their changes between members that test them. The runs have a frozen core, and on our test molecules r²SCAN's 2p shifts of Al, Si, P and S were on average 6 to 7% larger than all-electron PySCF's, by up to 0.6 eV, and some metals' were off by as large a share or more. A small shift whose initial- and final-state parts nearly cancel can be off by a larger one. A member with unlike atoms of an element gives the sort that its note names. Unless the quantity names an element, that atom can be of another element from one member to the next, as the one that binds comes first. Outside metals each face has its own zero, its vacuum level, so a change of binding energy between faces includes that of their potentials, and spectra wouldn't show it as it stands. Members can differ in their site and coverage, and their own records have the known errors."], "members": [{"member": "Si(100)-(2×1), with one H on each dimer atom", "note": "2p3/2 of surface Si bonded to 3 Si, and to Cu of the species; its sort is unchecked against measurements", "r²SCAN": 0.02, "HSE06": 0.13, "PBEsol": -0.02}, {"member": "α-cristobalite SiO₂(101) with 4.9 single silanols per nm²", "note": "1s of surface O bonded to Si, and to Cu of the species; its sort is unchecked against measurements", "r²SCAN": -1.62, "HSE06": -1.53, "PBEsol": -1.56}], "agreement": {"margin": 0.1, "all methods": {"on_each_member's_sign": {"agree": 1, "disagree": 0, "too_close_to_tell": 1}, "on_each_pair's_order": {"agree": 1, "disagree": 0}}, "HSE06 against r²SCAN": {"on_each_member's_sign": {"agree": 1, "disagree": 0, "too_close_to_tell": 1}, "on_each_pair's_order": {"agree": 1, "disagree": 0}, "mean_difference": 0.1, "mean_absolute_difference_as_percent_of_the_mean_size": 12.2, "mean_absolute_difference_in_changes_between_members_as_percent_of_their_mean_size": 1.2}, "PBEsol against r²SCAN": {"on_each_member's_sign": {"agree": 1, "disagree": 0, "too_close_to_tell": 1}, "on_each_pair's_order": {"agree": 1, "disagree": 0}, "mean_difference": 0.01, "mean_absolute_difference_as_percent_of_the_mean_size": 6.1, "mean_absolute_difference_in_changes_between_members_as_percent_of_their_mean_size": 6.1}}}]}